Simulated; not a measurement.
{"formula": "GdSbI6", "space_group": "C2", "property": "Mössbauer parameters", "of": {"nucleus": "155Gd"}, "method": {"name": "r²SCAN+rVV10", "program": "dft", "known_error": "In our tests its isomer shifts missed 17 measured ones by 0.02 mm/s on average, of a range of 0.7."}, "notes": ["The parameters are for atoms at rest. Velocities are for the γ ray of 86.5 keV. The coupling is eQVzz, for the ground level's tabulated quadrupole moment Q of +1270 mb (Stone, IAEA, INDC(NDS)-0833, 2021).", "The isomer shift is against a source in SmPd₃, from the density at the nucleus by a straight line that is fitted to the measured shifts of 17 sites. Thirteen of those sites are in closely related silicides, and none is in an oxide. In our tests on three metals, Vzz was 0.4 to 1.6 times the measured one.", "Spin–orbit coupling is left out, which can move the gradients at and beside Gd, Sb and I. In our tests it moved some heavy elements' by next to nothing, and Bi's in Bi₂Se₃ by over half.", "The gradients are those of the magnetic state, whose order, uneven filling of the orbitals or slight distortion can give a site a gradient or an asymmetry that the structure's symmetry forbids.", "The remaining notes are on the crystal's structure and ground state.", "The gap of a halide in r²SCAN+rVV10 is typically 25 to 35% too narrow, by our tests.", "With spin–orbit coupling a gap in r²SCAN+rVV10 is usually too narrow, so it needn't be nearer the real one than the gap without.", "r²SCAN+rVV10 can choose the wrong magnetic order, or give one to a crystal that really has none."], "caution": "The crystal's structure or ground state is in some doubt; see the notes after the results.", "values": {"sites": {"Gd": {"isomer_shift_mm_per_s": 0.52, "quadrupole_coupling_mm_per_s": 0.27, "Vzz_1e21_V_per_m2": 0.62, "asymmetry": 0.6, "Vzz_axis": "along c"}}}, "structure": {"cell": {"a": 7.519, "b": 13.012, "c": 7.381, "beta": 109.67}, "sites": [["Gd", "2a", 0, 0, 0], ["Sb", "2a", 0, 0.6667, 0], ["I", "4c", 0.2426, 0.8324, 0.2557], ["I", "4c", 0.246, 0.6648, 0.7494], ["I", "4c", 0.2499, 0.0036, 0.7484]], "relaxed_in": "r²SCAN+rVV10", "starting_structure": "a calculated one from the Open Quantum Materials Database"}, "ground_state": {"method": "r²SCAN+rVV10", "program": "dft", "energy_above_hull_meV_per_atom": 4, "magnetic_order": "ferromagnetic", "kind_of_order_is_decided_in_this_method": false}, "notes_on_the_results": {"notes": ["No hyperfine field is given, since in our tests at Eu and Gd its contact part was 3 to 8 times the whole measured field.", "The remaining notes are on the crystal's structure and ground state.", "The magnetic order is undecided, since the lowest states are too close to rank with confidence. The spins lie 7.4 Å or more apart and hardly couple, so they would be paramagnetic at all but the lowest temperatures."]}, "run_times": {"this_property": ["r²SCAN+rVV10 single point with electric field gradients (8 atoms, 180 k-points, spin-polarised): 2.3 min on 16 vCPUs (Intel Xeon)."]}}